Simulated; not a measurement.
{"fragment": "Al(C2H5)3", "formula": "AlC6H15", "covered_by": "acac*, 4 in the cell, or 2.5 a nm²", "abbreviations": {"acac": "acetylacetonate, C5H7O2"}, "face": "RuAl(100)", "about": "Part of a network of reactions for the thermal atomic layer deposition of RuAl on itself. The slab was cut from the crystal at rev-vdW-DF2's lattice (a = 2.993 Å), and is 8.8 Å thick, with its lowest 57% of atoms held and Al outermost. In rev-vdW-DF2 it had the lowest surface energy of 8 endings of 5 low-index faces that aren't polar, each in its smallest cell, at chemical potentials midway between those of the film's equilibria with its two neighbouring solids. In rev-vdW-DF2's tests of this slab with Cl, CO and an adatom, a finer k-mesh than the energies' moved an energy of adsorption by up to 0.02 eV (0.9%), a wider cell (where the site was the same) by 0.02 eV (0.9%), and more held layers by 0.02 eV (1.2%), where the percentages are of those energies' mean size.", "method": "Plane-wave PAW DFT in our DFT code. rev-vdW-DF2 made the structures and vibrations, from starts that learned potentials proposed, and r²SCAN+rVV10, optB88-vdW and RPBE are single points on those structures. optB88-vdW is close kin to rev-vdW-DF2, so their agreement shows little. RPBE has no dispersion, so it binds large fragments too weakly, to the slab and to each other. A star marks what is adsorbed. Energies are electronic, with no zero-point energy unless they say so. PET-MAD ran with D3 dispersion. The slab is Al72Ru54, with its lowest 72 atoms held, in a cell of 1.61 nm² by 30 Å, with a dipole correction. Its k-mesh is 2×2 shifted for structures and 3×3 for energies, which are extrapolated from a Gaussian smearing of 0.2 eV. Each energy had a search for lower electronic states. rev-vdW-DF2's also tested for a magnet, and the other methods have spin only where it found one. In a bond or a structure the slab's atoms are marked (s) and the layer's (l), and z is from the slab's highest atom under the layer alone. Atoms count as bonded within 1.22 times the sum of their covalent radii plus 0.1 Å, and hollows of different stacking aren't told apart. Wavenumbers are with the slab held still, so by the reduced mass the stretch of a bond to one of its atoms is too low, by up to about half where that atom is much the lighter. The layer is held still too, so the stretch of a heavy atom's bond to one of its light atoms can be several times too low. The layer's copies are spectators, and whatever the equation names is added to them. Every structure has that same count, which stay whole on the slab but are arranged anew, and its energy is taken against the layer alone, as its own search arranged it, which needn't be the lowest way. What is added can squeeze the spectators into the rest of a small cell, which can cost more than on a wide face at this coverage. Only a metal atom that is added, bare or in a complex, may bond to spectators, and not if one of its ligands is their like. Any other bond to one counts as another species, and so as another step. Whether such a layer would form, or last at a process's temperature, isn't tested here.", "the_layer_alone_in_rev-vdW-DF2": {"copies_by_their_bonds": {"O to 1 Al (×2)": 3, "C to 1 Al; O to 1 Al (×2)": 1}}, "known_errors": ["Against 9 binding energies of H, O and small molecules on Ru, Rh and Ir, derived from measurements, the mean absolute error was 0.33 eV (29% of the mean size) in rev-vdW-DF2, 0.49 (43%) in r²SCAN+rVV10, 0.33 (29%) in optB88-vdW and 0.29 (25%) in RPBE. In rev-vdW-DF2, all of them were too strong. RPBE's error is mostly that of NH₃ and two alkanes, which it binds too weakly or not at all. In rev-vdW-DF2, 7 differences between them of over 0.2 eV (0.61 on average) were 25% off, and 100% had the right sign. So rev-vdW-DF2 missed our pass mark (0.2 eV and 25%, with differences under 50% off and 85% right in sign). Trends between faces are barely tested. No measured case had a halogen, a precursor or a large ligand, or was on Mo or a compound.", "In all 26 whole reactions that were checked against tabulated enthalpies (of metal halides, carbonyls and RuO₄), all four methods put the way from the gaseous precursor to the film too far uphill, by a mean 1.6 to 1.9 eV a molecule (47% to 57% of the mean size). Their spread doesn't show this error, and how it's shared among the steps is unknown.", "That check is of clean faces. Among spectators only two values were checked, water's binding among O on Ru and CO's barrier to burning among O on Rh (with 0.44 of a layer, against the measured 0.5), and the mean absolute error was 0.18 eV (20% of the mean size) in rev-vdW-DF2, 0.33 (37%) in r²SCAN+rVV10, 0.18 (21%) in optB88-vdW and 0.27 (30%) in RPBE. These are too few for a pass.", "A lower arrangement may exist. A fragment that is no step's reactant has seldom had such a start.", "Of 161 random states and tops on covered faces, a search twice as long from another seed found one lower by over 0.1 eV for 29 (18%), by 1.12 eV at most, and only a higher one for 25. It found one for 1 of the 2 that had none.", "In 14 random cases with no spin in the narrower cells, VASP's r²SCAN+rVV10 gave the saddles' heights over their two ends within 0.008 eV of this program's on average (1.0% of their mean size), and 0.04 eV at worst."], "search": "The learned potential PET-MAD relaxed 56 starts, and then 32 changes to the lowest. The starts brought the free molecule down onto the layer or into a hole in it, or took its poses from the clean face, so a lower form may lie behind a barrier. Another learned potential relaxed the lowest again. DFT relaxed 5 of the proposed structures.", "reaction": "Al(C2H5)3(g) → Al(C2H5)3*", "its_energy_eV": {"covered": {"rev-vdW-DF2": -1.17, "r²SCAN+rVV10": -1.46, "optB88-vdW": -1.35, "RPBE": 1.49, "range": "2.95 eV, 216% of their mean size (0.29 eV without RPBE)", "signs": "differ, but only by RPBE's"}, "clean": {"rev-vdW-DF2": -1.69, "r²SCAN+rVV10": -1.89, "optB88-vdW": -1.69, "RPBE": -0.3}}, "rise_from_the_clean_face_eV": {"rev-vdW-DF2": 0.52, "r²SCAN+rVV10": 0.43, "optB88-vdW": 0.34, "RPBE": 1.79, "range": "1.45 eV, 188% of their mean size (0.18 eV without RPBE)", "signs": "agree"}, "entrance": "PET-MAD pressed the molecule through the layer onto the slab and lifted it off in several ways, and DFT relaxed only the highest point of the lowest one or two, with the height of its centre held and springs that keep its bonds from stretching far, which can raise it. A point whose layer then moved by over 0.8 Å is passed over, so the easiest way in may be lower. It lay 6.5 Å from the slab, and at 0.23 eV against the free molecule in rev-vdW-DF2. It was still 1.1 Å above the layer there, so that energy probably comes from bending the molecule or rearranging the layer, which weren't told apart. It may be a real cost of getting ready to bind, or may be the search's. The layer moved by up to 0.5 Å in that relaxation, so a point further in may lie higher.", "in_rev-vdW-DF2": {"bonded": "Al to 4 Al and 1 Ru; C to 1 Al", "bonded_on_the_clean_face": "Al to 4 Al and 1 Ru; C to 1 Al (×2)", "bonds_to_the_slab_Å": {"Al1–Al(s)": [2.62, 2.74, 2.98, 3.04], "Al1–Ru(s)": [2.71], "C9–Al(s)": [2.21]}, "own_bonds_Å": {"Al1–C2": 2.01, "C2–C5": 1.54, "Al1–C9": 2.21, "C9–C12": 1.54, "Al1–C16": 2.07, "C16–C19": 1.54}, "bader_charge_e": -0.35, "bader_charges_e": {"Al1": 2.07, "C2": -0.64, "C5": 0.03, "C9": -0.81, "C12": 0.01, "C16": -0.69, "C19": 0.03}, "work_function_eV": {"the_layer_alone": 2.97, "with_it": 2.92}, "wavenumbers_cm-1": "77 107 119 136 139 150 167 174 183 190 213 236 242 272 274 284 293 351 408 460 482 529 566 598 888 900 920 941 948 953 960 982 988 1154 1176 1178 1187 1229 1261 1347 1350 1358 1373 1377 1381 1428 1431 1446 1450 1454 1459 2782 2801 2871 2893 2906 2915 2920 2921 2931 2950 2965 2980 2991 3010 3024", "to_the_nearest_spectators_Å": ["H20–H(l) 2.03", "H13–H(l) 2.12", "H22–H(l) 2.22"], "structure_Å": "Al1 0.00 0.00 1.59; C2 -1.54 -0.74 2.65; H3 -1.65 -1.81 2.42; H4 -2.47 -0.28 2.23; C5 -1.59 -0.51 4.17; H6 -2.58 -0.76 4.60; H7 -1.37 0.53 4.45; H8 -0.85 -1.15 4.69; C9 -0.20 2.11 2.20; H10 0.52 2.95 2.09; H11 0.27 1.57 3.04; C12 -1.56 2.65 2.67; H13 -1.59 2.81 3.76; H14 -2.40 1.99 2.42; H15 -1.78 3.63 2.21; C16 1.80 -0.57 2.44; H17 2.76 -0.25 1.96; H18 1.82 -1.67 2.34; C19 1.94 -0.19 3.93; H20 1.88 0.90 4.10; H21 2.90 -0.53 4.35; H22 1.14 -0.64 4.53; Ru(s) -0.13 -0.19 -1.11; Al(s) -0.15 -2.44 -0.23; Al(s) -0.15 2.06 -0.01; Al(s) -2.37 -0.24 -0.19; Al(s) 2.11 -0.22 -0.14; H(l) 3.13 1.71 2.72; H(l) -0.34 4.38 4.46; H(l) 1.67 -2.79 4.42"}, "notes": ["Some of the clean face's values are from a cell of another width."], "run_times": ["a search for a fragment's layers with the learned potential PET-MAD (266 atoms): 10,473 s on 16 vCPUs (AMD EPYC).", "anneals by molecular dynamics, and relaxations with a learned potential, and not DFT (182 atoms): 135 s on one shared H100.", "relaxations with a learned potential, and not DFT, 2 runs (182 to 204 atoms): 2 to 5 s each on one shared H100.", "rev-vdW-DF2 relaxation of a slab in our DFT code, 9 runs (182 to 204 atoms): 806 to 1,995 s each on 16 vCPUs (AMD EPYC, Intel Xeon).", "rev-vdW-DF2 single point on a slab in our DFT code, with a search for lower electronic states, 3 runs (182 atoms): 80 to 609 s each on 16 vCPUs (AMD EPYC, Intel Xeon).", "a search for a fragment's poses with the learned potential PET-MAD (148 atoms): 2,093 s on 16 vCPUs (AMD EPYC).", "a search for a fragment's poses among spectators with the learned potential PET-MAD (204 atoms): 3,826 s on 16 vCPUs (Intel Xeon).", "r²SCAN+rVV10 single point on a slab in our DFT code, with a search for lower electronic states, 2 runs (182 atoms): 430 to 478 s each on 16 vCPUs (AMD EPYC).", "optB88-vdW single point on a slab in our DFT code, with a search for lower electronic states, 2 runs (182 atoms): 177 to 489 s each on 16 vCPUs (AMD EPYC, Intel Xeon).", "RPBE single point on a slab in our DFT code, with a search for lower electronic states, 2 runs (182 atoms): 124 to 133 s each on 16 vCPUs (AMD EPYC, Intel Xeon).", "rev-vdW-DF2 single point on a slab in our DFT code, with a search for lower electronic states, 3 runs (182 to 204 atoms): 274 to 1,022 s each on 32 vCPUs (AMD EPYC, Intel Xeon).", "rev-vdW-DF2 force constants of an adsorbate by finite differences in our DFT code, 4 runs (204 atoms): 1,344 to 2,762 s each on 16 vCPUs (AMD EPYC, Intel Xeon).", "r²SCAN+rVV10 single point on a slab in our DFT code, with a search for lower electronic states, 2 runs (204 atoms): 185 to 236 s each on 32 vCPUs (AMD EPYC).", "optB88-vdW single point on a slab in our DFT code, with a search for lower electronic states, 2 runs (204 atoms): 109 to 156 s each on 32 vCPUs (AMD EPYC).", "RPBE single point on a slab in our DFT code, with a search for lower electronic states, 2 runs (204 atoms): 43 to 67 s each on 32 vCPUs (AMD EPYC).", "rev-vdW-DF2 relaxation with a molecule's height held in our DFT code, with the learned potential PET-MAD choosing the steps, 2 runs (204 atoms): 261 to 695 s each on 16 vCPUs (AMD EPYC).", "a run of our DFT code that needed more memory (182 atoms): 313 s on 16 vCPUs (Intel Xeon)."]}